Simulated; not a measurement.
{"material": "amorphous Si₂N₂O", "defect": "interstitial H", "method": "These results are calculated by density functional theory, in the hybrid HSE06 unless a key names another functional. The film is modelled by 6 periodic cells, with no surface, which were chosen from 32 for a low energy, a wide gap and few dangling bonds. First the learned potential PET-MAD-S 1.6 quenched 1 from the melt at about 60 K/ps, with springs to keep hot anions from pairing; learned NEP potentials quenched 5 from the melt at about 4 K/ps and a chosen density, with springs against gas molecules, and the learned PET-MAD-S 1.6 annealed those. r²SCAN then aged each by keeping whichever of over 100 local disturbances lowered it, and r²SCAN+rVV10 relaxed it to zero stress. Plain r²SCAN then relaxed its atoms once more. Each site is a random hollow of a cell. The film only relaxes about the defect, and isn't melted or annealed with it, so an impurity that was there during growth may be bonded otherwise. The search can move the defect by a bond or more, and to another place at each charge. Our plane-wave PAW DFT code relaxed each charge at fixed volume and spin, first in r²SCAN (500 eV) from distorted starts and from the neighbouring charges' structures, and then in HSE06 (450 eV) from the best of those, at the k-point (¼, ¼, ¼), with Γ too for the band edges. Spin–orbit coupling and zero-point motion are left out. Charged cells have Kumagai and Oba's correction, and vertical levels that of Gake et al., both in our own code, with the film's dielectric constants from perturbation theory in r²SCAN, at Γ in one to three of its cells.", "known_error": "In our tests, mostly on vacancies, H and main-group guests in oxides and nitrides, a site's thermodynamic level in HSE06 moved by 0.05 eV in VASP at the same structures (root mean square), by 0.2 in a cell four times as large, and by 0.2 with 60% more starts, which moved a mean of six sites by 0.1. Most hardly moved, and a few by 1 eV or more. Those starts moved HSE06's vertical levels by 0.4 eV, and formation energies in both HSE06 and r²SCAN by 0.2, apart from two sites in Si₃N₄. Where we compared them, HSE06's gaps of such cells lay from about 1.5 eV under measured ones (SiO₂ and AlN) to about 1 over (Nb₂O₅), so whether a level near an edge is in a real film's gap isn't settled.", "check_against_measurements": "We found no measured level of an identified defect in an amorphous nitride. In HSE06, eleven vertical levels in amorphous oxides were 0.9 eV from measured absorption, photoemission and detrapping energies (root mean square), which misses our bar of 0.6, though an absorption also has the attraction that these leave out. The error in a change was 1.2 eV, against 2.1 for predicting none. HSE06's thermodynamic levels in two silicate glasses failed against redox potentials in melts: under 80% of pairs were in order, and changes were worse than predicting none. A melt compensates each charge and these cells don't, and the errors follow the defect's charge, by about 1 eV for each unit.", "definitions": "A level is the Fermi level at which two relaxed charges are equal in energy, whatever barrier lies between them. A vertical level keeps the atoms of its first charge, and has no attraction between electron and hole. Each method's edges are its own highest filled and lowest empty levels of the same cell with nothing added. They can be tail states, and they and the film's own traps can lie on the miscoordinated atoms that a fast quench leaves. U is the level at which a charge gains an electron less that at which it loses one. It is given only at sites where every carrier is on or beside the defect, so its mean needn't be the difference of the mean levels. A carrier counts as spread if under about half of it lies in a sphere of 15 atoms' volume. So small a cell can't hold a shallow, hydrogen-like state. A state with no unpaired electron is spin-restricted. Each method has its own state of each charge, which is the lowest that it found, except that one with a spread carrier has to be 0.7 eV lower to count, and one with a carrier trapped elsewhere 0.5 eV. Charges that weren't tried can be lower, as the film itself can trap further carriers. A bond is any contact within 0.45 Å of the covalent radii's sum that no third atom bridges at over 80°. Formation energies have the Fermi level at the method's own valence edge, and exchange atoms with H₂ molecules. They leave out what the glass itself gained, where undoing the defect shows a gain. An atom's spin or share is that in its Voronoi cell.", "charges_tried": ["+1", "0", "−1"], "site": "3 of 12", "place_angstrom": [10.81, 10.46, 0.6], "the_host_cells_atoms_by_number_of_bonds_in_r2scan": {"N": {"2": 1, "3": 42, "4": 1}, "O": {"2": 22}, "Si": {"4": 44}}, "structure_before_relaxing_made_from_the_r2scan_host": {"lattice_angstrom": [[10.882, 0.043, 0.028], [0.043, 10.531, -0.112], [0.028, -0.112, 10.928]], "positions_angstrom": {"N1": [3.54, 1.75, 7.59], "N2": [4.37, 1.35, 4.31], "N3": [6.91, 5.54, 5.62], "N4": [8.77, 7.48, 9.7], "N5": [7.25, 0.51, 3.97], "N6": [9.35, 7.92, 1.51], "N7": [2.83, 6.59, 3.69], "N8": [6.58, 8.0, 3.61], "N9": [4.87, 3.47, 5.88], "N10": [1.33, 0.74, 10.61], "N11": [2.66, 8.43, 6.0], "N12": [3.5, 10.51, 1.54], "N13": [9.22, 5.3, 0.28], "N14": [0.47, 10.29, 5.78], "N15": [8.69, 10.05, 10.65], "N16": [6.85, 6.48, 1.31], "N17": [10.92, 7.11, 3.71], "N18": [3.89, 5.09, 1.37], "N19": [2.04, 6.16, 10.32], "N20": [1.95, 9.88, 8.11], "N21": [6.34, 1.31, 6.62], "N22": [5.47, 5.63, 9.98], "N23": [1.88, 7.98, 1.6], "N24": [10.77, 5.55, 8.6], "N25": [2.93, 4.0, 3.85], "N26": [4.69, 7.68, 1.34], "N27": [8.09, 1.67, 8.77], "N28": [4.8, 7.43, 5.56], "N29": [6.72, 2.89, 4.08], "N30": [7.58, 9.65, 8.17], "N31": [2.05, 2.85, 5.73], "N32": [10.25, -0.04, 8.55], "N33": [5.35, 5.42, 3.75], "N34": [8.02, 5.11, 8.52], "N35": [9.54, 5.86, 6.01], "N36": [0.86, 2.49, 1.92], "N37": [0.3, 8.65, 10.29], "N38": [3.69, 9.12, 3.49], "N39": [1.55, 3.73, 10.6], "N40": [7.3, 3.44, 10.73], "N41": [10.88, 4.27, 4.09], "N42": [4.73, 9.72, 7.41], "N43": [5.84, 3.13, 8.7], "N44": [8.96, 3.05, 2.29], "O45": [6.29, 0.71, 10.39], "O46": [0.34, 7.77, 7.07], "O47": [1.95, 0.72, 3.89], "O48": [6.03, 8.27, 9.91], "O49": [2.86, 8.91, 10.51], "O50": [10.34, 1.63, 4.09], "O51": [3.95, 7.26, 8.25], "O52": [1.28, 5.48, 6.0], "O53": [9.19, 1.22, 6.46], "O54": [0.64, 2.01, 7.7], "O55": [7.22, 1.41, 1.57], "O56": [8.78, 5.78, 3.1], "O57": [8.95, 8.87, 4.18], "O58": [8.04, 3.49, 6.53], "O59": [10.03, 2.57, 10.71], "O60": [1.28, 5.42, 1.89], "O61": [6.84, 9.31, 5.75], "O62": [6.55, 7.17, 7.9], "O63": [6.74, 9.43, 1.44], "O64": [3.84, 0.51, 9.84], "O65": [0.08, 9.72, 2.98], "O66": [2.2, 4.15, 8.12], "Si67": [9.97, 5.73, 4.25], "Si68": [1.35, 4.88, 9.32], "Si69": [1.69, 7.78, 10.83], "Si70": [1.44, 6.79, 2.74], "Si71": [4.1, 8.18, 6.9], "Si72": [7.39, 8.16, 8.93], "Si73": [6.05, 1.45, 4.75], "Si74": [6.26, 7.97, 1.94], "Si75": [8.14, 5.13, 6.73], "Si76": [8.88, 3.58, 0.58], "Si77": [2.27, 5.05, 0.65], "Si78": [10.57, 2.9, 3.01], "Si79": [2.83, 0.15, 0.1], "Si80": [5.19, 6.1, 0.76], "Si81": [2.08, 2.7, 7.38], "Si82": [3.43, 8.73, 1.81], "Si83": [6.05, 4.27, 4.82], "Si84": [6.04, 6.73, 4.68], "Si85": [7.97, 2.02, 7.12], "Si86": [0.76, 10.09, 9.39], "Si87": [3.78, 5.25, 3.12], "Si88": [1.28, 9.05, 6.69], "Si89": [0.08, 6.16, 6.92], "Si90": [3.43, 7.88, 4.6], "Si91": [3.47, 0.17, 8.29], "Si92": [5.33, 7.04, 9.05], "Si93": [7.73, 2.02, 2.98], "Si94": [10.62, 0.82, 7.11], "Si95": [6.78, 2.12, 9.77], "Si96": [1.5, 4.24, 4.89], "Si97": [6.36, 10.09, 7.05], "Si98": [6.67, 4.49, 9.46], "Si99": [7.17, 0.12, 0.64], "Si100": [3.39, 0.25, 3.37], "Si101": [0.43, 0.3, 4.22], "Si102": [3.54, 2.79, 4.89], "Si103": [10.03, 8.44, 3.06], "Si104": [8.55, 6.32, 1.54], "Si105": [0.7, 2.42, 0.31], "Si106": [5.05, 2.54, 7.3], "Si107": [9.27, 5.8, 9.52], "Si108": [8.68, 0.1, 9.11], "Si109": [9.56, 8.53, 10.86], "Si110": [7.42, 9.37, 4.25], "H111": [10.81, 10.46, 0.6]}}, "gap_in_hse06_ev": 4.23, "gap_in_r2scan_ev": 3.28, "levels": [{"charges": "+1/0", "above_valence_edge_in_hse06_ev": 3.07, "below_conduction_edge_in_hse06_ev": 1.17, "above_valence_edge_in_r2scan_ev": 2.32, "notes_on_hse06": ["Here a carrier lies mainly on the film's atoms beyond the defect's first neighbours at charge 0, in a trap that the film has anyway or that the defect made."]}, {"charges": "0/−1", "above_valence_edge_in_hse06_ev": 3.37, "below_conduction_edge_in_hse06_ev": 0.87, "above_valence_edge_in_r2scan_ev": 2.67, "notes_on_hse06": ["Here a carrier lies mainly on the film's atoms beyond the defect's first neighbours at charge 0, in a trap that the film has anyway or that the defect made."]}], "states_in_hse06": [{"charge": "+1", "unpaired_electrons": 0, "carriers": "on or beside the defect", "lowest_of_the_charges_tried_at_fermi_levels": "below 3.07 eV", "formation_energy_in_hse06_ev": -2.93, "formation_energy_in_r2scan_ev": -2.21, "correction_included_in_hse06_ev": 0.32, "bonds_of_the_added_H": "N at 1.01 Å", "unpaired_electrons_tried_in_either_method": [0], "starts": {"HSE06": 1, "r²SCAN": 20}, "largest_force_ev_per_angstrom": 0.012, "relaxed_positions_of_atoms_that_moved_over_0.15_angstrom": {"H111": [12.65, 13.3, 2.21]}}, {"charge": "0", "unpaired_electrons": 1, "carriers": "some trapped elsewhere in the film", "lowest_of_the_charges_tried_at_fermi_levels": "above 3.07 eV and below 3.37 eV", "formation_energy_in_hse06_ev": 0.14, "formation_energy_in_r2scan_ev": 0.11, "bonds_of_the_added_H": "N at 1.01 Å", "atoms_with_most_spin": [{"atom": "Si93", "spin": 0.55, "from_the_added_atom_angstrom": 4.6, "bonds": "O at 1.64, N at 1.78, N at 1.85, N at 2.06 Å"}], "other_minima": [{"uncorrected_energy_over_this_in_hse06_ev": 2.54, "unpaired_electrons": 1}], "unpaired_electrons_tried_in_either_method": [1], "starts": {"HSE06": 2, "r²SCAN": 27}, "largest_force_ev_per_angstrom": 0.023, "relaxed_positions_of_atoms_that_moved_over_0.15_angstrom": {"N5": [7.01, 0.32, 3.96], "N44": [8.99, 3.22, 2.25], "O50": [10.53, 1.76, 4.17], "O55": [7.38, 1.41, 1.63], "O61": [6.88, 9.16, 5.84], "Si93": [7.92, 1.95, 3.08], "H111": [12.53, 12.68, 2.24]}}, {"charge": "−1", "unpaired_electrons": 0, "lowest_of_the_charges_tried_at_fermi_levels": "above 3.37 eV", "formation_energy_in_hse06_ev": 3.5, "formation_energy_in_r2scan_ev": 2.78, "correction_included_in_hse06_ev": 0.25, "bonds_of_the_added_H": "Si at 1.55 Å", "other_minima": [{"uncorrected_energy_over_this_in_hse06_ev": -0.42, "unpaired_electrons": 0, "carriers": "some trapped elsewhere in the film"}], "unpaired_electrons_tried_in_either_method": [0], "starts": {"HSE06": 2, "r²SCAN": 14}, "largest_force_ev_per_angstrom": 0.018, "relaxed_positions_of_atoms_that_moved_over_0.15_angstrom": {"O57": [8.97, 8.81, 4.34], "O65": [0.4, 9.56, 3.27], "Si103": [9.93, 8.69, 2.98], "H111": [9.27, 9.94, 2.33]}}]}